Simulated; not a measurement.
{"formula": "Rh2ZnAl8", "space_group": "C2/m", "property": "plasma frequency and Fermi velocity", "method": {"name": "r²SCAN", "program": "The DFT code and BoltzTraP2 26.3.1", "known_error": "In our tests on 28 metals, its plasma frequencies missed the measured ones by 13% in the median and were mostly too high, most of all in the magnets Fe and FeSn, at 1.7 and 2.6 times the measured."}, "notes": ["BoltzTraP2 interpolated the bands from 1078 irreducible k-points. The sums over the Fermi surface are at 300 K, without spin–orbit coupling. The plasma frequency is Drude's, unscreened. All electrons are taken to have one mean free path λ, which isn't calculated. Correlations that make electrons heavier are left out."], "structure": {"cell": {"a": 6.917, "b": 13.821, "c": 4.723, "beta": 131.95}, "sites": [["Rh", "4g", 0, 0.3405, 0], ["Zn", "2a", 0, 0, 0], ["Al", "4h", 0, 0.104, 0.5], ["Al", "4i", 0.4347, 0, 0.6872], ["Al", "8j", 0.2464, 0.3184, 0.7515]], "relaxed_in": "r²SCAN", "starting_structure": "a calculated one from the Alexandria database"}, "values": {"plasma_frequency_eV": 4.54, "rms_fermi_velocity_1e5_m_per_s": 7.8, "resistivity_times_mean_free_path_1e-16_ohm_m2": 19.6, "lowest_plasma_frequency_eV": 3.87, "highest_plasma_frequency_eV": 5.51, "resistivity_times_mean_free_path_along_best_axis_1e-16_ohm_m2": 13.1, "resistivity_times_mean_free_path_along_worst_axis_1e-16_ohm_m2": 27.4}, "ground_state": {"method": "r²SCAN", "program": "dft", "energy_above_hull_meV_per_atom": 51, "magnetic_order": "none"}, "notes_on_the_results": {"notes": ["The plasma frequency is 5.51 eV along b, 4.05 at 5° from a and 3.87 at 5° from the normal to the ab plane, with a root mean square of 4.54. On their own k-mesh, these sums have 0.20 states per eV and atom at the Fermi level.", "The resistivity times λ is 13.1 × 10⁻¹⁶ Ω m² along b, 24.8 at 5° from a and 27.4 at 5° from the normal to the ab plane, with a harmonic mean of 19.6."]}, "run_times": {"this_property": ["r²SCAN single point with band energies, 5 runs (11 atoms, 288 k-points): from 8 s (bands at 154 k-points) to 19 s (bands at 1,078 k-points) on 16 vCPUs (AMD EPYC), summing to 62 s.", "BoltzTraP2, band interpolation and Boltzmann transport, 3 runs (11 atoms, 5 bands): from 9 s (154 irreducible k-points) to 10 s (1,078 irreducible k-points) on 4 vCPUs (AMD EPYC), summing to 28 s.", "Together these used 18 vCPU-minutes."]}}